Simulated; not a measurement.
{"series": "Ions by the loss of iPr from MMe(iPr), in the gas", "what_changes": "the central atom, M", "about": "These values are gathered from the members' own records, and the series may have further members that aren't given here. A pair of members is compared in the methods that have both. The methods disagree on it if two put it in opposite orders, each by more than any stated margin, and it's otherwise too close to tell if one is within that margin. Signs are counted likewise. A percentage is null where the mean size is within the margin. Agreement between methods doesn't show that they're right.", "quantities": [{"quantity": "the threshold at 0 K of dissociative attachment, with the electron on what is lost, in eV", "methods_and_checks": ["A threshold is the least energy that an electron has to bring for the parts at rest, with no barrier or resonance calculated, and a negative one means that the step gives out energy. Single points in PySCF, in a triple-zeta basis with diffuse functions (quadruple zeta for CCSD(T)), on ωB97X-D3(BJ) structures, with a shared spin–orbit shift and, unless the value is vertical, zero-point energy. A member may never have been made. Each ion has the lowest form that any start reached. Other isomers weren't searched for, and may lie lower. Thresholds of attachment aren't checked against measurements."], "members": [{"member": "e⁻ + ZnMe(iPr) → ZnMe + iPr⁻", "ωB97M-V": 2.94, "PBE0-D3(BJ)": 2.9, "r²SCAN-D4": 2.83, "B2GP-PLYP-D3(BJ)": 2.96, "CCSD(T)": 3.07}, {"member": "e⁻ + AlMe(iPr) → AlMe + iPr⁻", "ωB97M-V": 1.58, "PBE0-D3(BJ)": 1.88, "r²SCAN-D4": 1.91, "B2GP-PLYP-D3(BJ)": 1.76, "CCSD(T)": 1.63}, {"member": "e⁻ + GaMe(iPr) → GaMe + iPr⁻", "ωB97M-V": 1.26, "PBE0-D3(BJ)": 1.43, "r²SCAN-D4": 1.43, "B2GP-PLYP-D3(BJ)": 1.38, "CCSD(T)": 1.26}, {"member": "e⁻ + InMe(iPr) → InMe + iPr⁻", "ωB97M-V": 1.0, "PBE0-D3(BJ)": 1.1, "r²SCAN-D4": 1.09, "B2GP-PLYP-D3(BJ)": 1.02, "CCSD(T)": 0.94}, {"member": "e⁻ + SeMe(iPr) → SeMe + iPr⁻", "ωB97M-V": 2.76, "PBE0-D3(BJ)": 2.83, "r²SCAN-D4": 2.71, "B2GP-PLYP-D3(BJ)": 2.81, "CCSD(T)": 2.79}], "agreement": {"margin": 0.05, "all methods": {"on_each_member's_sign": {"agree": 5, "disagree": 0}, "on_each_pair's_order": {"agree": 10, "disagree": 0}}, "PBE0-D3(BJ) against ωB97M-V": {"on_each_member's_sign": {"agree": 5, "disagree": 0}, "on_each_pair's_order": {"agree": 10, "disagree": 0}, "mean_difference": 0.12, "mean_absolute_difference_as_percent_of_the_mean_size": 7.1, "mean_absolute_difference_in_changes_between_members_as_percent_of_their_mean_size": 14.5}, "r²SCAN-D4 against ωB97M-V": {"on_each_member's_sign": {"agree": 5, "disagree": 0}, "on_each_pair's_order": {"agree": 10, "disagree": 0}, "mean_difference": 0.086, "mean_absolute_difference_as_percent_of_the_mean_size": 7.9, "mean_absolute_difference_in_changes_between_members_as_percent_of_their_mean_size": 20.4}, "B2GP-PLYP-D3(BJ) against ωB97M-V": {"on_each_member's_sign": {"agree": 5, "disagree": 0}, "on_each_pair's_order": {"agree": 10, "disagree": 0}, "mean_difference": 0.078, "mean_absolute_difference_as_percent_of_the_mean_size": 4.1, "mean_absolute_difference_in_changes_between_members_as_percent_of_their_mean_size": 7.8}, "CCSD(T) against ωB97M-V": {"on_each_member's_sign": {"agree": 5, "disagree": 0}, "on_each_pair's_order": {"agree": 10, "disagree": 0}, "mean_difference": 0.03, "mean_absolute_difference_as_percent_of_the_mean_size": 2.8, "mean_absolute_difference_in_changes_between_members_as_percent_of_their_mean_size": 8.0}}}, {"quantity": "the threshold at 0 K of dissociative ionisation, in eV", "methods_and_checks": ["A threshold is the least energy that an electron has to bring for the parts at rest, with no barrier or resonance calculated, and a negative one means that the step gives out energy. Single points in PySCF, in a triple-zeta basis with diffuse functions (quadruple zeta for CCSD(T)), on ωB97X-D3(BJ) structures, with a shared spin–orbit shift and, unless the value is vertical, zero-point energy. A member may never have been made. Each ion has the lowest form that any start reached. Other isomers weren't searched for, and may lie lower. The check that follows covers only the members that are marked as within it. On 16 measured thresholds of dissociative ionisation (of halomethanes, three hydrides and three carbonyls), ωB97M-V is off by a mean of 0.25 eV (2.1%), which passes the limit of 3% that was set beforehand, as do its trends."], "members": [{"member": "e⁻ + ZnMe(iPr) → ZnMe⁺ + iPr + 2 e⁻", "ωB97M-V": 9.9, "PBE0-D3(BJ)": 9.8, "r²SCAN-D4": 9.85, "B2GP-PLYP-D3(BJ)": 9.84, "CCSD(T)": 10.08}, {"member": "e⁻ + AlMe(iPr) → AlMe⁺ + iPr + 2 e⁻", "ωB97M-V": 9.03, "PBE0-D3(BJ)": 9.12, "r²SCAN-D4": 9.04, "B2GP-PLYP-D3(BJ)": 9.09, "CCSD(T)": 9.25}, {"member": "e⁻ + GaMe(iPr) → GaMe⁺ + iPr + 2 e⁻", "ωB97M-V": 8.78, "PBE0-D3(BJ)": 8.74, "r²SCAN-D4": 8.73, "B2GP-PLYP-D3(BJ)": 8.8, "CCSD(T)": 8.92}, {"member": "e⁻ + InMe(iPr) → InMe⁺ + iPr + 2 e⁻", "ωB97M-V": 8.11, "PBE0-D3(BJ)": 7.98, "r²SCAN-D4": 7.92, "B2GP-PLYP-D3(BJ)": 7.99, "CCSD(T)": 8.13}, {"member": "e⁻ + SeMe(iPr) → SeMe⁺ + iPr + 2 e⁻", "ωB97M-V": 11.31, "PBE0-D3(BJ)": 11.23, "r²SCAN-D4": 11.09, "B2GP-PLYP-D3(BJ)": 11.28, "CCSD(T)": 11.42}], "agreement": {"margin": 0.05, "all methods": {"on_each_member's_sign": {"agree": 5, "disagree": 0}, "on_each_pair's_order": {"agree": 10, "disagree": 0}}, "PBE0-D3(BJ) against ωB97M-V": {"on_each_member's_sign": {"agree": 5, "disagree": 0}, "on_each_pair's_order": {"agree": 10, "disagree": 0}, "mean_difference": -0.052, "mean_absolute_difference_as_percent_of_the_mean_size": 0.9, "mean_absolute_difference_in_changes_between_members_as_percent_of_their_mean_size": 6.6}, "r²SCAN-D4 against ωB97M-V": {"on_each_member's_sign": {"agree": 5, "disagree": 0}, "on_each_pair's_order": {"agree": 10, "disagree": 0}, "mean_difference": -0.1, "mean_absolute_difference_as_percent_of_the_mean_size": 1.1, "mean_absolute_difference_in_changes_between_members_as_percent_of_their_mean_size": 8.0}, "B2GP-PLYP-D3(BJ) against ωB97M-V": {"on_each_member's_sign": {"agree": 5, "disagree": 0}, "on_each_pair's_order": {"agree": 10, "disagree": 0}, "mean_difference": -0.026, "mean_absolute_difference_as_percent_of_the_mean_size": 0.6, "mean_absolute_difference_in_changes_between_members_as_percent_of_their_mean_size": 5.9}, "CCSD(T) against ωB97M-V": {"on_each_member's_sign": {"agree": 5, "disagree": 0}, "on_each_pair's_order": {"agree": 10, "disagree": 0}, "mean_difference": 0.134, "mean_absolute_difference_as_percent_of_the_mean_size": 1.4, "mean_absolute_difference_in_changes_between_members_as_percent_of_their_mean_size": 6.2}}}, {"quantity": "the threshold at 0 K of dissociative attachment, with the electron on what remains, in eV", "methods_and_checks": ["A threshold is the least energy that an electron has to bring for the parts at rest, with no barrier or resonance calculated, and a negative one means that the step gives out energy. Single points in PySCF, in a triple-zeta basis with diffuse functions (quadruple zeta for CCSD(T)), on ωB97X-D3(BJ) structures, with a shared spin–orbit shift and, unless the value is vertical, zero-point energy. A member may never have been made. Each ion has the lowest form that any start reached. Other isomers weren't searched for, and may lie lower. Thresholds of attachment aren't checked against measurements."], "members": [{"member": "e⁻ + ZnMe(iPr) → ZnMe⁻ + iPr", "ωB97M-V": 1.84, "PBE0-D3(BJ)": 1.75, "r²SCAN-D4": 1.68, "B2GP-PLYP-D3(BJ)": 1.84, "CCSD(T)": 1.99}, {"member": "e⁻ + InMe(iPr) → InMe⁻ + iPr", "ωB97M-V": 0.6, "PBE0-D3(BJ)": 0.47, "r²SCAN-D4": 0.37, "B2GP-PLYP-D3(BJ)": 0.57, "CCSD(T)": 0.56}, {"member": "e⁻ + SeMe(iPr) → SeMe⁻ + iPr", "ωB97M-V": 0.81, "PBE0-D3(BJ)": 0.79, "r²SCAN-D4": 0.63, "B2GP-PLYP-D3(BJ)": 0.81, "CCSD(T)": 0.84}], "agreement": {"margin": 0.05, "all methods": {"on_each_member's_sign": {"agree": 3, "disagree": 0}, "on_each_pair's_order": {"agree": 3, "disagree": 0}}, "PBE0-D3(BJ) against ωB97M-V": {"on_each_member's_sign": {"agree": 3, "disagree": 0}, "on_each_pair's_order": {"agree": 3, "disagree": 0}, "mean_difference": -0.08, "mean_absolute_difference_as_percent_of_the_mean_size": 7.4, "mean_absolute_difference_in_changes_between_members_as_percent_of_their_mean_size": 8.9}, "r²SCAN-D4 against ωB97M-V": {"on_each_member's_sign": {"agree": 3, "disagree": 0}, "on_each_pair's_order": {"agree": 3, "disagree": 0}, "mean_difference": -0.19, "mean_absolute_difference_as_percent_of_the_mean_size": 17.5, "mean_absolute_difference_in_changes_between_members_as_percent_of_their_mean_size": 5.6}, "B2GP-PLYP-D3(BJ) against ωB97M-V": {"on_each_member's_sign": {"agree": 3, "disagree": 0}, "on_each_pair's_order": {"agree": 3, "disagree": 0}, "mean_difference": -0.01, "mean_absolute_difference_as_percent_of_the_mean_size": 0.9, "mean_absolute_difference_in_changes_between_members_as_percent_of_their_mean_size": 2.4}, "CCSD(T) against ωB97M-V": {"on_each_member's_sign": {"agree": 3, "disagree": 0}, "on_each_pair's_order": {"agree": 3, "disagree": 0}, "mean_difference": 0.0467, "mean_absolute_difference_as_percent_of_the_mean_size": 6.8, "mean_absolute_difference_in_changes_between_members_as_percent_of_their_mean_size": 15.3}}}]}